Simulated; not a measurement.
{"formula": "CaAg2TiF8", "space_group": "P2/m", "property": "effective masses", "method": {"name": "r²SCAN without spin–orbit coupling or phonons, as the bare bands' conductivity masses, averaged over each edge's carriers at 300 K", "program": "The DFT code and BoltzTraP2 26.3.1"}, "notes": ["A carrier's mass is the harmonic mean over directions.", "The distance to the next band is the least at one k-point, among the states within 0.1 eV of the edge.", "A density-of-states mass gives the effective density of states at 300 K, and can lie under the conductivity mass where a band isn't parabolic.", "Values are capped at 50 mₑ. A heavier mass is only rough, and the interpolation's noise can make it far too light.", "Coordinates of k are in the reciprocal axes of the conventional cell.", "The remaining notes are on the crystal's structure and ground state.", "r²SCAN puts Cu's and Ag's filled d levels too high, so such a compound's gap is typically 1 to 2 eV too narrow, and can close."], "caution": "Some of these results are doubtful; see the notes after them.", "structure": {"cell": {"a": 4.711, "b": 6.807, "c": 5.661, "beta": 92.89}, "sites": [["Ag", "2i", 0, 0.259, 0], ["Ca", "1g", 0.5, 0, 0.5], ["Ti", "1h", 0.5, 0.5, 0.5], ["F", "2m", 0.1314, 0, 0.2539], ["F", "2n", 0.1768, 0.5, 0.2986], ["F", "4o", 0.3574, 0.2944, 0.6848]], "relaxed_in": "r²SCAN", "starting_structure": "a calculated one from the Alexandria database"}, "values": {"electron_mass_mₑ": 28, "electron_masses_by_direction_mₑ": {"along b": 16, "at 7° from [101]": 37, "at 17° from [10−1]": "over 50"}, "electron_density_of_states_mass_mₑ": 17, "effective_density_of_conduction_states_at_300_K_per_cm3": 1.7e+21, "conduction_bottom_at": "zone-boundary point k = (0.5, 0, −0.5)", "distance_to_the_next_conduction_band_eV": 0.11, "hole_mass_mₑ": 8.3, "hole_masses_by_direction_mₑ": {"along b": 5.0, "at 2° from [101]": 6.4, "at 13° from [10−1]": "over 50"}, "hole_density_of_states_mass_mₑ": 11, "effective_density_of_valence_states_at_300_K_per_cm3": 9.3e+20, "valence_top_at": "zone-boundary point k = (0.5, 0, 0)", "distance_to_the_next_valence_band_eV": 0.07}, "ground_state": {"method": "r²SCAN", "program": "dft", "energy_above_hull_meV_per_atom": 81, "magnetic_order": "none"}, "notes_on_the_results": {"notes": ["Electrons, whose edge lies at the zone-boundary point k = (0.5, 0, −0.5): 16.1 mₑ along b, 36.8 at 7° from [101] and 54 at 17° from [10−1], with a harmonic mean of 27.9. Their density-of-states mass, with all bands and valleys, is 16.6 mₑ. At the edge's own wavevector, the next band lies 0.20 eV higher. Among the states within 0.1 eV of the edge, that vertical distance falls to about 0.11 eV.", "Holes, whose edge lies at the zone-boundary point k = (0.5, 0, 0): 5.04 mₑ along b, 6.38 at 2° from [101] and 220 at 13° from [10−1], with a harmonic mean of 8.34. Their density-of-states mass, with all bands and valleys, is 11.1 mₑ. At the edge's own wavevector, the next band lies 0.33 eV lower. Among the states within 0.1 eV of the edge, that vertical distance falls to about 0.07 eV.", "The gap of these bands, 1.90 eV, is well under HSE06's with spin–orbit coupling, 3.38, so their edges may be other states than the real ones, or have other shapes."], "on_the_method": {"known_error": "We have no test on bands as narrow as its electrons' and holes', whose masses depend strongly on the functional, and whose real carriers often hop as small polarons."}}, "run_times": {"this_property": ["r²SCAN single point with band energies (12 atoms, 48 k-points, bands at 93 k-points): 24 s on 4 vCPUs (AMD EPYC).", "r²SCAN single point with band energies, 3 runs (12 atoms, 48 k-points): from 14 s (bands at 299 k-points) to 21 s (bands at 320 k-points) on 16 vCPUs (AMD EPYC), summing to 50 s.", "BoltzTraP2, band interpolation and Boltzmann transport (12 atoms, 5 bands, 352 irreducible k-points): 4 s on 4 vCPUs (AMD EPYC).", "Together these used 15 vCPU-minutes."]}}